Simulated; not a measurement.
{"formula": "RbNaRuO4", "space_group": "P2_1/m", "property": "band gap", "method": {"name": "HSE06, without phonons or spin–orbit coupling", "program": "dft", "known_error": "In our one test on a magnet of a 4d or 5d metal HSE06's gap was about 2 eV wider than the measured one, and in 44 magnetic insulators of 3d metals it missed by 0.7 eV on average."}, "notes": ["Whether the gap is direct is judged in the zone of the magnetic cell, which is twice as large as the crystal's primitive cell and folds its bands.", "Excitations within a partly filled d shell can absorb light far below this gap.", "An atomic sphere holds only a third to three quarters of a 4d or 5d ion's spin.", "The remaining notes are on the crystal's structure and ground state.", "r²SCAN can choose the wrong magnetic order, or give one to a crystal that really has none."], "caution": "The crystal's structure or ground state is in some doubt; see the notes after the results.", "values": {"band_gap_eV": 2.64, "gap_type": "direct", "least_direct_gap_eV": 2.64, "sizes_of_the_largest_moments_within_atomic_spheres_μB": {"Ru": 0.82, "O": 0.18}}, "structure": {"cell": {"a": 6.01, "b": 6.004, "c": 7.419, "beta": 106.86}, "sites": [["Rb", "2e", 0.2269, 0.25, 0.4456], ["Na", "2e", 0.3107, 0.25, 0.9621], ["Ru", "2e", 0.7666, 0.25, 0.8415], ["O", "2e", 0.9289, 0.25, 0.6771], ["O", "2e", 0.9527, 0.25, 0.0724], ["O", "4f", 0.4341, 0.5236, 0.1983]], "relaxed_in": "r²SCAN", "starting_structure": "a calculated one from the Alexandria database"}, "ground_state": {"method": "r²SCAN", "program": "dft", "energy_above_hull_meV_per_atom": 59, "band_gap_eV": 1.31, "magnetic_order": "antiferromagnetic"}, "notes_on_the_results": {"notes": ["The remaining notes are on the crystal's structure and ground state.", "The ground state leaves out spin–orbit coupling, which is strong on Ru, and can change or remove the moments, and with them the order and any gap."]}, "run_times": {"this_property": ["HSE06 single point with band energies (28 atoms, 18 k-points, bands at 7 k-points, spin-polarised): 87 s on 32 vCPUs (Intel Xeon)."]}}